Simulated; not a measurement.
{"formula": "RbSeS2", "space_group": "P1", "property": "refractive index and optical absorption", "method": {"name": "r²SCAN+rVV10 by independent particles, moved to HSE06's gap, without excitons, local fields, phonons or spin–orbit coupling", "program": "dft", "known_error": "In our tests on 54 crystals with direct gaps over 1.2 eV, it missed the refractive index measured below the gap by 3% on average, while Abbe numbers were about a quarter too high, and absorption near the edge was often only half the measured."}, "notes": ["Local fields, which are strong in a molecule or a molecular ion, would lower the index most along its bonds, and can halve the birefringence.", "The onsets share the error of HSE06's gap. In our tests on 150 semiconductors to which it gave 1 to 4 eV, HSE06 missed the measured gap by 0.3 eV on average, and was up to about 1 eV too narrow in ionic ones.", "Coordinates of k are in the reciprocal axes of the conventional cell.", "The remaining notes are on the crystal's structure and ground state.", "The gap in r²SCAN+rVV10 is typically 20 to 30% too narrow, by our tests."], "structure": {"cell": {"a": 6.082, "b": 6.527, "c": 6.792, "alpha": 88.42, "beta": 74.71, "gamma": 66.31}, "sites": [["Rb", "1a", 0, 0, 0], ["Rb", "1a", 0.4823, 0.663, 0.4029], ["Se", "1a", 0.4767, 0.3483, 0.8589], ["Se", "1a", 0.9265, 0.1508, 0.5047], ["S", "1a", 0.1126, 0.4672, 0.1326], ["S", "1a", 0.1929, 0.3175, 0.3937], ["S", "1a", 0.5215, 0.0158, 0.7227], ["S", "1a", 0.6417, 0.7582, 0.8977]], "relaxed_in": "r²SCAN+rVV10", "starting_structure": "a calculated one from the Alexandria database"}, "values": {"refractive_index_at_long_wavelengths": 2.44, "electronic_permittivity": 6.08, "refractive_index_at_589_nm": 3.19, "refractive_index_at_589_nm_by_polarisation": {"at 39° from c": 2.15, "at 23° from b": 2.93, "at 51° from a": 4.49}, "birefringence_at_long_wavelengths": 0.893, "birefringence_at_589_nm": 2.34, "abbe_number": null, "onset_of_direct_absorption_at_1_per_μm_eV": 2.02, "onset_above_band_gap_eV": 0.02, "onset_of_direct_absorption_at_10_per_μm_eV": 2.23, "direct_absorption_at_589_nm_per_μm": 6.1, "efficiency_of_an_ideal_solar_cell_0.5_μm_thick_by_direct_absorption_percent": 22.0}, "ground_state": {"method": "r²SCAN+rVV10", "program": "dft", "energy_above_hull_meV_per_atom": 61, "magnetic_order": "none"}, "notes_on_the_results": {"notes": ["Every transition is moved up by 0.56 eV, which makes the least direct gap 2.02 eV, as in HSE06. That is also its band gap, to within 0.02 eV.", "The transition across r²SCAN+rVV10's least direct gap, at the zone-boundary point k = (0.5, 0.5, 0), is allowed: its Kane energy 2|p|²/m is 1.46 eV, as a mean over polarisations.", "Some polarisation reaches 1 per μm at 2.02 eV, and at 2.36 eV all of them do, a spread of 0.33 eV. The first polarisation lies at 52° from a and the last at 47° from c, 87° apart.", "Up to 9 eV, the mean ε₂, smoothed by 0.1 eV, has peaks of 7.4 at 2.5 eV, 5.2 at 3.9 eV and 4.7 at 8.8 eV.", "Light of 589 nm lies above the direct gap, so the index there is the real part of a complex one, which we haven't tested and which can change fast with the wavelength. The mean index doesn't rise from 656 nm to 486, where it is 2.88 and 2.73, so it has no Abbe number.", "The mean indices, the absorption, its onsets and the efficiency are from n and k averaged over the three principal polarisations, whose permittivities are the eigenvalues of the complex tensor. The electronic permittivity is the mean of those eigenvalues in the static limit, and so needn't be the mean index squared. At 589 nm the three polarisations have indices of 2.15, 2.94 and 4.48, and coefficients 4πk/λ of 0.14, 0.86 and 17 per μm. The onsets that are given for single polarisations are for linear ones, which needn't be these. Where the polarisations differ much, a real film or powder can be far from their mean, depending on its grains' size and orientation.", "Sunlight (AM1.5G) offers 14.4 mA/cm² above the band gap of 2.01 eV, of which a film 500 nm thick on a mirror, with no reflection at its front, absorbs 14.0. With only the radiative loss of a perfect absorber with that gap, a film's efficiency would be 22.0%."]}, "run_times": {"this_property": ["HSE06 single point with band energies (8 atoms, 80 k-points, bands at 5 k-points): 43 s on 16 vCPUs (Intel Xeon).", "r²SCAN+rVV10 single point with independent-particle optics (8 atoms, 80 k-points, 80 bands, k·p interpolation between the k-points): 69 s on 4 vCPUs (Intel Xeon).", "r²SCAN+rVV10 single point with independent-particle optics (8 atoms, 80 k-points, 1 k-point for the optics, 14 empty bands): 49 s on 4 vCPUs (Intel Xeon).", "Together these used 19 vCPU-minutes."]}}